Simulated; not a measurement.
{"reaction": "Ru(allyl)2(CO)2 → Ru(allyl)2(CO) + CO", "what": "Loss of CO from bis(allyl)dicarbonylruthenium as a neutral molecule, in the gas", "ligands": {"allyl": "allyl", "CO": "carbonyl"}, "about": "Each species is calculated as one uncharged molecule in vacuum, in its lowest form found, whatever its form in a real solid, liquid or vapour. Molecules are chosen to fill series, and some have never been made.", "series": ["Loss of CO from Ru(CO)2Z2 as a neutral molecule, in the gas"], "method": {"program": "The DFT code, in Gaussian basis sets, with all electrons and scalar relativity (X2C).", "structures": "Shapes, conformers and spins were searched with the learned potential OrbMol-v2. The lowest few of each spin were then relaxed in PBE0-D3(BJ), which also gave the harmonic vibrations. That used x2c-TZVPPall on C and H, and the energies' basis on other atoms.", "energies": "Single points on those structures, each with a search for lower electronic states, in x2c-TZVPPall (quadruple zeta from K on) with added diffuse functions, and with no counterpoise correction. Open shells are unrestricted, and so is a singlet where that lowers it. Each species has the spin that is lowest in ωB97M-V, which is the main method. ωB97M(2) is a double hybrid. Its second-order term can fail badly for a partly filled d shell, above all in the first row.", "CCSD(T)": "On restricted Hartree–Fock orbitals, in x2c-TZVPPall, plus MP2's change on going to x2c-QZVPPall with added diffuse functions. Hf to Hg instead have cc-pwCVTZ-PP and cc-pwCVQZ-PP, with core potentials. The valence is correlated, with any shells just under it, and the rest is frozen. It isn't extrapolated to a complete basis.", "thermal_terms": "An ideal gas at 1 bar, of rigid rotors with PBE0-D3(BJ)'s unscaled harmonic vibrations. The entropy of modes under about 100 cm⁻¹ is damped by Grimme's formula. Only one conformer counts, so entropies and free energies of floppy molecules are rough. All the methods share these terms, and the spin–orbit shift.", "charges_and_bond_orders": "Intrinsic charges and spin populations come from the DFT code's own form of intrinsic atomic orbitals, and bond orders are Wiberg–Mayer indices in similar orbitals.", "spin_orbit_coupling": "Its shift is that of self-consistent two-component PBE0, in a triple-zeta basis with spin–orbit core potentials on heavy atoms. A light degenerate radical has its first-order lowering instead, and a free F, Cl or Br atom has its hydride's shift plus that lowering (an atom's from the DFT code's built-in PBE atom)."}, "check_against_measurements": "On 25 measured binding enthalpies of neutral ligands (mostly CO on transition metals, and amines and ethers on group 13), ωB97M-V is off by a mean of 13 kJ/mol (12%), and misses the marks that were set beforehand. Its changes between like molecules are 52% off, and 23 of the 27 clear ones have the right sign. The other methods' mean errors are PBE0-D3(BJ) 14% (a miss), r²SCAN-D4 17% (a miss), ωB97M(2) 27% (a miss), CCSD(T) 9.9% on 18. CCSD(T)'s leaves out 2 cases with a free Cu atom or opposed spins, withheld by a rule made after this check showed that such values can be far off.", "check_of_the_search": "Of 139 random reactions that were searched again, with 2.5 times the effort and other random starts, 0 of 263 species and 2 of 32 saddles came out over 4 kJ/mol lower. The largest fall in a barrier was 41 kJ/mol (13%). The reaction enthalpies moved by a mean of 0.1 kJ/mol (0.04%). That leaves out 1 whose repeat hadn't ended.", "products_less_reactants": {"enthalpy_at_298_K_kJ_per_mol": {"ωB97M-V": 149.5, "PBE0-D3(BJ)": 166.3, "r²SCAN-D4": 169.1, "ωB97M(2)": 165.4, "CCSD(T)": 154.4}, "agreement": "The 5 values agree on its sign. They span 20 kJ/mol, or 13% of ωB97M-V's.", "its_parts_kJ_per_mol": {"ωB97M-V electronic energy": 160.5, "spin–orbit shift": -0.1, "PBE0-D3(BJ) zero-point energy": -14.3, "heating to 298 K": 3.4}, "PBE0-D3(BJ)_entropy_at_298_K_J_per_mol_K": 157, "ωB97M-V_Gibbs_energy_at_1_bar_kJ_per_mol": {"298 K": 103, "500 K": 70, "700 K": 37}, "D3(BJ)_dispersion's_part_of_PBE0's_value_kJ_per_mol": 12.6}, "the_broken_bond_in_PBE0-D3(BJ)": {"ligand": "CO", "distances_Å": {"Ru–C": 1.885}, "bond_order": 0.95, "relaxed_force_constant_N_per_m": 292, "ligand's_intrinsic_charge_e": -0.08, "ligand's_Bader_charge_e": -0.18, "electronic_energy_to_part_the_unrelaxed_fragments_kJ_per_mol": 222, "their_relaxation_afterwards_kJ_per_mol": {"the rest": -42, "the ligand": -2}}, "ceilings_on_the_rate": {"method": "A rough ceiling, as no path was searched: the equilibrium constant, times the rate at which the two products would rejoin if every collision of hard spheres 5 Å across did so, and at most kT/h. A barrier to rejoining, a change of spin or the need to line up makes the real rate lower, perhaps by powers of ten. It's the forward rate alone, in the high-pressure limit, so a small molecule at a reactor's pressure can be far slower, and a surface far faster. The rates aren't checked against measurements, and an error of 10 kJ/mol changes one 8-fold at 300 °C. The methods share their entropies, whose error can be tenfold too, and isn't in the spread.", "200 °C": {"log10_of_the_rate_per_s": {"ωB97M-V": 1.7, "PBE0-D3(BJ)": -0.2, "r²SCAN-D4": -0.5, "ωB97M(2)": -0.1, "CCSD(T)": 1.1}, "spread_across_methods_in_powers_of_ten": 2.2, "in_ωB97M-V": {"set_by": "the products' parting", "ΔH_kJ_per_mol": 149, "log10_of_the_prefactor_of_exp(−ΔH/RT)_per_s": 18.1}}, "300 °C": {"log10_of_the_rate_per_s": {"ωB97M-V": 4.6, "PBE0-D3(BJ)": 3.0, "r²SCAN-D4": 2.8, "ωB97M(2)": 3.1, "CCSD(T)": 4.1}, "spread_across_methods_in_powers_of_ten": 1.8, "in_ωB97M-V": {"set_by": "the products' parting", "ΔH_kJ_per_mol": 148, "log10_of_the_prefactor_of_exp(−ΔH/RT)_per_s": 18.1}}, "400 °C": {"log10_of_the_rate_per_s": {"ωB97M-V": 6.6, "PBE0-D3(BJ)": 5.3, "r²SCAN-D4": 5.0, "ωB97M(2)": 5.3, "CCSD(T)": 6.2}, "spread_across_methods_in_powers_of_ten": 1.5, "in_ωB97M-V": {"set_by": "the products' parting", "ΔH_kJ_per_mol": 147, "log10_of_the_prefactor_of_exp(−ΔH/RT)_per_s": 18.0}}}, "species": [{"species": "Ru(allyl)2(CO)2", "name": "bis(allyl)dicarbonylruthenium", "formula": "C8H10O2Ru", "spin": "singlet", "spins_tried": ["singlet", "triplet", "quintet"], "starts_relaxed": {"by the learned potential": 46, "by DFT, until clearly higher": 8}, "in_PBE0-D3(BJ)": {"bonds_to_the_centre": [{"ligand": "allyl", "count": 2, "binds": "by 3 of its 3 possible donor atoms", "distances_Å": {"Ru–C": [2.17, 2.24, 2.265]}, "sum_of_those_bonds'_orders": 1.1, "ligand's_intrinsic_charge_e": -0.26}, {"ligand": "CO", "count": 2, "distances_Å": {"Ru–C": 1.885}, "bond_order": 0.95, "relaxed_force_constant_N_per_m": 292, "ligand's_intrinsic_charge_e": -0.08}], "angles_degrees": {"C–Ru–C": [95], "C–Ru–allyl": [94, 128], "allyl–Ru–allyl": [118]}, "centre's_charge_e": {"intrinsic": 0.67, "Bader": 0.76}, "dipole_moment_D": 2.26, "highest_filled_level_eV": -6.83, "orbital_gap_eV": 6.25, "zero_point_energy_kJ_per_mol": 421.6, "entropy_at_298_K_J_per_mol_K": 446, "strongest_harmonic_infrared_bands_[cm⁻¹,km/mol]": [[524, 60], [603, 65], [626, 56], [2075, 881], [2122, 791]], "atoms_Å": "Ru 0.000 0.000 0.000; C 0.137 -2.195 -0.428; C -0.136 -1.956 0.930; C 0.762 -1.233 1.740; H 1.150 -2.392 -0.753; H -0.638 -2.640 -1.038; H -1.139 -2.141 1.296; H 0.460 -0.986 2.751; H 1.829 -1.353 1.604; C -2.095 0.435 0.741; C -1.125 1.203 1.413; C -0.296 2.101 0.720; H -2.644 0.864 -0.087; H -2.637 -0.317 1.301; H -0.866 0.943 2.433; H -0.687 2.670 -0.114; H 0.518 2.571 1.257; C 1.815 0.224 -0.456; O 2.910 0.414 -0.720; C -0.652 0.472 -1.705; O -1.040 0.705 -2.753"}}, {"species": "Ru(allyl)2(CO)", "name": "bis(allyl)(carbonyl)ruthenium", "formula": "C7H10ORu", "spin": "singlet", "spins_tried": ["singlet", "triplet", "quintet"], "starts_relaxed": {"by the learned potential": 62, "by DFT, until clearly higher": 7}, "in_PBE0-D3(BJ)": {"bonds_to_the_centre": [{"ligand": "allyl", "count": 2, "binds": "by 3 of its 3 possible donor atoms", "distances_Å": {"Ru–C": [2.148, 2.175, 2.176]}, "sum_of_those_bonds'_orders": 1.23, "ligand's_intrinsic_charge_e": -0.34}, {"ligand": "CO", "count": 1, "distances_Å": {"Ru–C": 1.769}, "bond_order": 1.46, "relaxed_force_constant_N_per_m": 482, "ligand's_intrinsic_charge_e": -0.05}], "angles_degrees": {"C–Ru–allyl": [99], "allyl–Ru–allyl": [162]}, "centre's_charge_e": {"intrinsic": 0.72, "Bader": 0.77}, "dipole_moment_D": 2.01, "highest_filled_level_eV": -6.07, "orbital_gap_eV": 4.33, "zero_point_energy_kJ_per_mol": 393.9, "entropy_at_298_K_J_per_mol_K": 405, "strongest_harmonic_infrared_bands_[cm⁻¹,km/mol]": [[600, 47], [682, 35], [1536, 25], [2036, 867], [3106, 25]], "atoms_Å": "Ru 0.000 0.000 0.000; C 0.571 0.403 2.061; C 1.657 -0.165 1.358; C 2.132 0.404 0.156; H 0.159 -0.114 2.916; H 0.466 1.487 2.091; H 1.960 -1.177 1.606; H 2.889 -0.112 -0.418; H 2.141 1.489 0.047; C -0.539 0.565 -2.031; C -1.663 0.035 -1.360; C -2.099 0.563 -0.125; H -0.163 0.073 -2.917; H -0.356 1.639 -1.997; H -2.037 -0.937 -1.667; H -2.892 0.070 0.418; H -2.030 1.637 0.048; C -0.059 -1.767 -0.058; O -0.099 -2.920 -0.095"}}, {"species": "CO", "name": "carbon monoxide", "formula": "CO", "smiles": "[C-]#[O+]", "spin": "singlet"}], "run_times": ["search over shapes, conformers and spins, with the learned potential OrbMol-v2, 3 runs (2 to 21 atoms): 11 to 339 s each on 4 vCPUs (AMD EPYC, Intel Xeon).", "PBE0-D3(BJ) relaxations and vibrations, in the DFT code, 2 runs (19 to 21 atoms): 700 to 754 s each on 8 vCPUs (AMD EPYC).", "single points in four functionals, with PBE0's charges and bond orders, in the DFT code, 2 runs (19 to 21 atoms): 216 to 351 s each on 8 vCPUs (AMD EPYC).", "PBE0-D3(BJ) relaxations and vibrations, in the DFT code (2 atoms): 6 s on 4 vCPUs (AMD EPYC).", "single points in four functionals, with PBE0's charges and bond orders, in the DFT code (2 atoms): 9 s on 4 vCPUs (AMD EPYC).", "PBE0 single points without and with spin–orbit coupling, in the DFT code, 2 runs (19 to 21 atoms): 18 to 28 s each on 8 vCPUs (AMD EPYC).", "CCSD(T) in a triple-zeta basis, and MP2 in a quadruple-zeta one, in the DFT code (21 atoms): 26 s on one H200.", "CCSD(T) in a triple-zeta basis, and MP2 in a quadruple-zeta one, in the DFT code (19 atoms): 327 s on 32 vCPUs (AMD EPYC).", "PBE0 single points without and with spin–orbit coupling, in the DFT code (2 atoms): 3 s on 4 vCPUs (AMD EPYC).", "CCSD(T) in a triple-zeta basis, and MP2 in a quadruple-zeta one, in the DFT code (2 atoms): 3 s on 4 vCPUs (AMD EPYC).", "PBE0-D3(BJ) single points of the two unrelaxed fragments, in the DFT code (19 atoms): 24 s on 8 vCPUs (AMD EPYC)."]}